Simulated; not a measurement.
{"series": "Pd on Sn's site in different crystals", "what_changes": "the host, in order of its band gap", "about": "These values are gathered from the members' own records, and the series may have further members that aren't given here. A pair of members is compared in the methods that have both. The methods disagree on it if two put it in opposite orders, each by more than any stated margin, and it's otherwise too close to tell if one is within that margin. Signs are counted likewise. A percentage is null where the mean size is within the margin. Agreement between methods doesn't show that they're right.", "quantities": [{"quantity": "the donor level, at which it stops being positive, in eV below the conduction-band bottom", "methods_and_checks": ["Each member is one guest atom in a supercell at one k-point, corrected for the cell's size, and usually by a larger cell in r²SCAN, which in narrow gaps has four. With VASP its structures were searched for in PBEsol and relaxed in r²SCAN, with rVV10 where that is named. The hybrids HSE06 and DD-RSH-CAM, in our DFT code, start mainly from those and from each other's, and r²SCAN's levels are set against HSE06's band edges, so the three aren't independent. Spin–orbit coupling is left out. Where an element has several sites, members may be on different ones. A value that isn't settled is left out, and the members' own records have further doubts. On 104 measured levels r²SCAN was 14% of the gap off on average, which passed our mark. It missed on 3d metals on a site and in Ge. On 105 measured levels HSE06 was 13% of the gap off on average, which passed our mark. It missed on 3d metals on a site, on interstitials and in Ge. On 98 measured levels DD-RSH-CAM was 16% of the gap off on average, which passed our mark. It missed on 3d metals on a site, on interstitials, in Ge, on single acceptors, on interstitial hydrogen and on 3d metals. The tests of the method as it's run here weren't blind: the calculation, and our rules for which values count, were refined after results on those cases had been seen, though nothing was fitted to them. In earlier blind tests against measurement, all three passed our mark on hydrogen and missed it on single donors, and r²SCAN passed it on 3d metals and missed it on single acceptors. A level in the gap is never negative, so the tally of signs says nothing here."], "members": [{"member": "SnO (P4/nmm)", "note": "None is counted, though there may be one, in r²SCAN+rVV10 and DD-RSH-CAM. It isn't settled in HSE06."}, {"member": "SnO2 (P4_2/mnm)", "r²SCAN": 2.09, "HSE06": 2.65, "DD-RSH-CAM": 2.69}, {"member": "Zn2SnO4 (P4_122)", "r²SCAN": 2.39, "HSE06": 3.03, "DD-RSH-CAM": 3.31}], "agreement": {"margin": 0.05, "all methods": {"on_each_member's_sign": {"agree": 2, "disagree": 0}, "on_each_pair's_order": {"agree": 1, "disagree": 0}}, "HSE06 against r²SCAN": {"on_each_member's_sign": {"agree": 2, "disagree": 0}, "on_each_pair's_order": {"agree": 1, "disagree": 0}, "mean_difference": 0.6, "mean_absolute_difference_as_percent_of_the_mean_size": 26.8, "mean_absolute_difference_in_changes_between_members_as_percent_of_their_mean_size": 26.7}, "DD-RSH-CAM against r²SCAN": {"on_each_member's_sign": {"agree": 2, "disagree": 0}, "on_each_pair's_order": {"agree": 1, "disagree": 0}, "mean_difference": 0.76, "mean_absolute_difference_as_percent_of_the_mean_size": 33.9, "mean_absolute_difference_in_changes_between_members_as_percent_of_their_mean_size": 106.7}}}, {"quantity": "the acceptor level, at which it turns negative, in eV above the valence-band top", "methods_and_checks": ["Each member is one guest atom in a supercell at one k-point, corrected for the cell's size, and usually by a larger cell in r²SCAN, which in narrow gaps has four. With VASP its structures were searched for in PBEsol and relaxed in r²SCAN, with rVV10 where that is named. The hybrids HSE06 and DD-RSH-CAM, in our DFT code, start mainly from those and from each other's, and r²SCAN's levels are set against HSE06's band edges, so the three aren't independent. Spin–orbit coupling is left out. Where an element has several sites, members may be on different ones. A value that isn't settled is left out, and the members' own records have further doubts. On 104 measured levels r²SCAN was 14% of the gap off on average, which passed our mark. It missed on 3d metals on a site and in Ge. On 105 measured levels HSE06 was 13% of the gap off on average, which passed our mark. It missed on 3d metals on a site, on interstitials and in Ge. On 98 measured levels DD-RSH-CAM was 16% of the gap off on average, which passed our mark. It missed on 3d metals on a site, on interstitials, in Ge, on single acceptors, on interstitial hydrogen and on 3d metals. The tests of the method as it's run here weren't blind: the calculation, and our rules for which values count, were refined after results on those cases had been seen, though nothing was fitted to them. In earlier blind tests against measurement, all three passed our mark on hydrogen and missed it on single donors, and r²SCAN passed it on 3d metals and missed it on single acceptors. A level in the gap is never negative, so the tally of signs says nothing here."], "members": [{"member": "SnO (P4/nmm)", "note": "None is counted, though there may be one, in r²SCAN+rVV10. It isn't settled in HSE06 and DD-RSH-CAM."}, {"member": "SnO2 (P4_2/mnm)", "note": "None is counted, though there may be one, in r²SCAN.", "HSE06": 2.84, "DD-RSH-CAM": 3.41}, {"member": "Zn2SnO4 (P4_122)", "r²SCAN": 3.1, "HSE06": 2.94, "DD-RSH-CAM": 3.72}], "agreement": {"margin": 0.05, "all methods": {"on_each_member's_sign": {"agree": 2, "disagree": 0}, "on_each_pair's_order": {"agree": 1, "disagree": 0}}, "DD-RSH-CAM against HSE06": {"on_each_member's_sign": {"agree": 2, "disagree": 0}, "on_each_pair's_order": {"agree": 1, "disagree": 0}, "mean_difference": 0.675, "mean_absolute_difference_as_percent_of_the_mean_size": 23.4, "mean_absolute_difference_in_changes_between_members_as_percent_of_their_mean_size": 210.0}}}, {"quantity": "formation energy from the elements at 0 K, with the Fermi level in mid-gap, in eV", "methods_and_checks": ["The guest comes from its element at 0 K, and any atom that it replaces returns to its own, so no compound limits their chemical potentials. The Fermi level is in the middle of HSE06's gap, and each method has its own lowest charge there. The elements have r²SCAN's structures and magnetic orders in each method, but for weak moments and moves worth under 0.05 eV, and any change that r²SCAN found in a larger supercell is added in each. Unless it's noted otherwise, the r²SCAN and rev-vdW-DF2 values are VASP's, shifted by our DFT code's difference from it on single points in r²SCAN. The HSE06 value comes from the same code and supercells as its levels, with no dispersion forces. The rev-vdW-DF2 value comes from single points in VASP on r²SCAN's structures and spins, at each charge within 0.5 eV of the lowest in r²SCAN. HSE06's and rev-vdW-DF2's formation energies haven't been checked against measurements."], "members": [{"member": "SnO2 (P4_2/mnm)", "note": "HSE06's value rests on elemental Pd, and a hybrid is poorly suited to a metal with partly filled d bands.", "r²SCAN": 4.55, "HSE06": 4.57, "rev-vdW-DF2": 4.18}, {"member": "Zn2SnO4 (P4_122)", "note": "HSE06's value rests on elemental Pd, and a hybrid is poorly suited to a metal with partly filled d bands.", "r²SCAN": 3.87, "HSE06": 3.91, "rev-vdW-DF2": 3.57}], "agreement": {"margin": 0.1, "all methods": {"on_each_member's_sign": {"agree": 2, "disagree": 0}, "on_each_pair's_order": {"agree": 1, "disagree": 0}}, "HSE06 against r²SCAN": {"on_each_member's_sign": {"agree": 2, "disagree": 0}, "on_each_pair's_order": {"agree": 1, "disagree": 0}, "mean_difference": 0.03, "mean_absolute_difference_as_percent_of_the_mean_size": 0.7, "mean_absolute_difference_in_changes_between_members_as_percent_of_their_mean_size": 2.9}, "rev-vdW-DF2 against r²SCAN": {"on_each_member's_sign": {"agree": 2, "disagree": 0}, "on_each_pair's_order": {"agree": 1, "disagree": 0}, "mean_difference": -0.335, "mean_absolute_difference_as_percent_of_the_mean_size": 8.0, "mean_absolute_difference_in_changes_between_members_as_percent_of_their_mean_size": 10.3}}}]}